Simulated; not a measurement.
{"formula": "TiC", "space_group": "Fm-3m", "property": "relaxed structure and ground state", "method": {"name": "optB88-vdW", "program": "VASP 6.6.1", "in_general": "The crystal is relaxed with density functional theory in VASP, a plane-wave PAW code, using optB88-vdW, a nonlocal van der Waals functional, with spin. DFT starts from a learned potential's guess (PET-MAD or PET-OMat) where that lies near the starting structure, and from the starting structure too where the guess goes far. A few collinear magnetic orders are tried wherever a moment survives, and the relaxation keeps the starting symmetry unless such an order lowers it. All this is at 0 K, for perfectly ordered crystals, without zero-point energy, spin–orbit coupling or a Hubbard U. VASP gives the energies, forces and stresses, and our own optimiser moves the atoms and the cell, with the stress corrected for the finite cutoff."}, "structure": {"cell": {"a": 4.332}, "sites": [["Ti", "4a", 0, 0, 0], ["C", "4b", 0.5, 0.5, 0.5]], "relaxed_in": "optB88-vdW", "starting_structure": "a measured one from the Crystallography Open Database", "before_relaxation": {"space_group": "Fm-3m", "cell": {"a": 4.328}, "sites": [["Ti", "4a", 0, 0, 0], ["C", "4b", 0.5, 0.5, 0.5]]}}, "values": {"volume_Å3_per_atom": 10.16, "density_g_per_cm3": 4.89, "formation_energy_eV_per_atom": -0.945, "band_gap_eV": 0.0, "magnetic_order": "none"}, "measured": ["Measured at an unlisted temperature: a = 4.328 Å (Acta Chemica Scandinavica A 32, 89, 1978; COD 9012564). The relaxed volume is 0.3% larger."], "notes_on_the_results": {"notes": ["Relaxed TiC: space group Fm-3m, 2 atoms in the primitive cell, 10.16 Å³ per atom, 4.89 g/cm³", "Neighbours: Ti has 6 C at 2.17 Å and 12 Ti at 3.06 Å [TiC₆ octahedron]. C has 6 Ti at 2.17 Å.", "Formation energy: −0.945 eV per atom, from hcp Ti (space group P6_3/mmc) and graphite (space group P6_3/mmc).", "Magnetism: no moments. No lower state came from starting with parallel spins.", "Band gap (optB88-vdW): none, so it is a metal. Its electrons could fill whole bands, but these overlap the next by at least 1.08 eV. The density of states at the Fermi level, averaged over about 0.1 eV, is 0.14 per eV per atom."]}, "run_times": {"this_calculation": ["VASP, optB88-vdW single point, 3 runs (2 atoms, light settings): from 13 s (6×6×6 k-mesh, spin-polarised) to 19 s (12×12×12 k-mesh, spin-polarised) on 16 vCPUs (AMD EPYC), summing to 45 s.", "The learned potential PET-OMat, finite-difference Hessian to precondition DFT's relaxation, 2 runs (2 atoms): 10 s each on 4 vCPUs (AMD EPYC).", "VASP, optB88-vdW relaxation, 2 runs (2 atoms, 3 steps): 38 s (13×13×13 k-mesh) and 45 s (17×17×17 k-mesh) on 16 vCPUs (Intel Xeon).", "VASP, optB88-vdW single point with band energies (2 atoms, 13×13×13 k-mesh, bands at 177 k-points): 24 s on 16 vCPUs (AMD EPYC).", "Together these used 42 vCPU-minutes."]}}